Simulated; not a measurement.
{"formula": "CrRhPt2", "space_group": "I4/mmm", "property": "orbital make-up of the electronic states", "method": {"name": "r²SCAN, with Löwdin's projections of the states", "program": "our DFT code", "known_error": "In our tests on 61 crystals, our DFT code and VASP agreed within 0.05 eV on a centre and 1 point on a share nine times in ten, but another choice of orbitals often changes a share by 10 to 60% of itself, and typically moves a centre by 0.1 eV, or by 0.3 for an early metal's d and 0.7 for a metal's p."}, "notes": ["Our DFT code projects the states on free atoms' orbitals, made orthogonal by Löwdin's method, and our own script averages over energy, so counts and shares are approximate.", "A shell's centre is the mean energy of the middle 80% of its filled states, over all its element's atoms, and its marks are the means around their 10% and 90% points. Its count includes its share of the bonds, so a formally empty shell has one too.", "Energies are from the Fermi level, and states are counted down to −12 eV, or −17 for Cr 3d. A shell may have gaps between its marks, so its centre is a mean and needn't be a level. Weight in a distant band can pull a mark far out, and the centre too.", "Densities of states are of both spins, and are converged to about 5%, except beside narrow peaks and in dips. Those at the Fermi level are averaged over about 0.1 eV, so beside a steep edge they take in its tail.", "The rest of the states lies in shells that aren't named, such as most elements' outer s, or in no orbital, as between the atoms. Most metals' empty p shells aren't projected on, so their neighbours' counts and shares take in part of that weight.", "These states are calculated without spin–orbit coupling, which would split Pt 5d.", "The remaining notes are on the crystal's structure and ground state.", "r²SCAN puts the magnetic metals Cr, Fe and Co too low in energy beside many of their compounds, so one that has been made can seem unstable, most of all where that element is among its competing phases.", "r²SCAN can give a metal moments that are too large, or that the real one lacks, and can choose the wrong order."], "values": {"filled_shells": {"Cr 3d": {"electrons_per_atom": 4.9, "centre_eV": -2.02, "lower_mark_eV": -5.1, "upper_mark_eV": -0.4}, "Rh 4d": {"electrons_per_atom": 8.3, "centre_eV": -2.64, "lower_mark_eV": -5.5, "upper_mark_eV": -0.5}, "Pt 5d": {"electrons_per_atom": 8.9, "centre_eV": -3.85, "lower_mark_eV": -6.0, "upper_mark_eV": -1.2}}, "states_at_the_fermi_level_per_eV_per_atom": 1.07, "mean_states_per_eV_per_atom_in_ranges_from_the_fermi_level": {"−1.5 to 0 eV": 1.25, "−0.3 to 0 eV": 1.34, "0 to 0.3 eV": 0.98, "0 to 1.5 eV": 0.64}, "shares_at_the_fermi_level_percent": {"Pt 5d": 34, "Rh 4d": 31, "Cr 3d": 27, "the rest": 8}, "states_at_the_fermi_level_per_eV_per_atom_of_its_element": {"Cr 3d": 1.15, "Rh 4d": 1.33, "Pt 5d": 0.74}}, "structure": {"cell": {"a": 3.84, "c": 7.822}, "sites": [["Cr", "2a", 0, 0, 0], ["Rh", "2b", 0, 0, 0.5], ["Pt", "4d", 0, 0.5, 0.25]], "relaxed_in": "r²SCAN", "starting_structure": "a calculated one from the Alexandria database"}, "ground_state": {"method": "r²SCAN", "program": "our DFT code", "energy_above_hull_meV_per_atom": 47, "magnetic_order": "antiferromagnetic"}, "notes_on_the_results": {"notes": ["Within 1.5 eV of the Fermi level the density of states, per eV and atom and averaged over about 0.1 eV, is highest (1.62) at −1.20 eV. Within 1.5 eV of the Fermi level it is lowest (0.22) at +1.30 eV.", "The remaining notes are on the crystal's structure and ground state.", "Another structure of this formula, one from OQMD in space group P4/mmm, lies 25 meV per atom below the crystal."]}, "run_times": {"this_property": ["Our DFT code, r²SCAN single point with density of states (8 atoms, 405 k-points, 2,601-point k-mesh for the density of states, spin-polarised): 13 s on 16 vCPUs (AMD EPYC)."]}}